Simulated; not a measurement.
{"material": "amorphous Si at 2.332 g/cm³", "nominal_atomic_percent": {"Si": 100.0}, "how_its_cells_were_made": "Learned potentials (NEPs) cooled 6 melts of about 100 atoms (starting temperature 1800 to 2000 K) at 1.6 to 1.7 K/ps, at the stated density. Of several coolings of each, the amorphous one of lowest energy was annealed by the learned potential PET-MAD. The amorphous ones were 6 from NEP89. VASP, in r²SCAN+rVV10 without spin, then relaxed each glass's atoms at 0 K. Springs hindered gas molecules from forming while it was hot. The density is an input. So fast a quench leaves far more dangling bonds than a real film has, and the composition may really crystallise or unmix.", "cells": 6, "density": {"method": "It's an input.", "g_per_cm3": 2.33}, "pressure": {"method": "The static pressure at that density, in r²SCAN+rVV10 by our DFT code.", "known_error": "It was within 1.5 GPa of VASP's in 19 films. It depends on the quench, and isn't a prediction of a deposited film's stress.", "gpa": 0.9}, "thermal_conductivity": {"method": "Calculated by the harmonic theory of Allen and Feldman, in r²SCAN+rVV10 without spin, by our plane-wave PAW DFT code. That relaxed each cell's atoms again at its volume, to 0.003 eV/Å, and found its force constants by perturbation theory, at 500 eV and the k-point (¼, ¼, ¼). They were interpolated to 4×4×4 wavevectors, with the long-ranged forces of the Born charges. Those forces are left out in cells 1, 2, 3, 4 and 5, where the filled and empty levels at that k-point, which may be a defect's, lie within 0.5 eV, and the levels there are smeared by 0.05 eV. A mode's diffusivity sums its couplings to the others by the heat flux, and we gave that sum's delta function a Gaussian's standard deviation of 1.1 meV, which is four spacings of the lower half of the modes. The modes have Bose–Einstein statistics, and the structure is frozen at every temperature. Anharmonicity, the long free paths of sound waves, any electrons' heat and a film's interfaces are left out.", "known_error": "It failed its check, and can read far too low. For 17 films of silicon nitride, silicon and carbon at room temperature, it gave a median 0.7 of the measured value, and 0.4 to 1.0 for eight in ten. It told them apart no better than one constant does. Hydrogenated silicon came out at a third of the measured value, and a bulk diamond-like carbon at under a tenth. Three carbon films read 0.8 to 1.5 at room temperature, and 0.4 to 0.9 at 100 K.", "numerical_tests": "In tests on ten networks' cells, more k-points moved the value at 300 K by 1% or less, and the Born charges' forces by up to 3%. Twice the atoms raised silicon's by 11%. VASP's force constants, with our own sum, agreed within about 1% in one cell.", "cautions": ["Some of these results are doubtful; see the notes after them."], "at_300_k_w_per_m_k": 0.909, "its_standard_error_over_the_cells": 0.01, "by_cell_at_300_k_w_per_m_k": {"1": 0.863, "2": 0.928, "3": 0.918, "4": 0.948, "5": 0.89, "6": 0.909}, "thermal_diffusivity_at_300_k_mm2_per_s": 0.542, "by_temperature_w_per_m_k": {"100 K": 0.535, "150 K": 0.714, "200 K": 0.814, "250 K": 0.873, "300 K": 0.909, "400 K": 0.949, "500 K": 0.969, "600 K": 0.98}, "notes_on_the_results": {"cautions": ["In every cell, halving or doubling the Gaussian changes the value at 300 K by 15 to 20%.", "In every cell, halving or doubling the Gaussian changes the value at 100 K by 19 to 26%."]}}, "minimum_thermal_conductivity": {"method": "Cahill and Pohl's formula, for comparison, with the speeds of sound from Voigt's averages of VASP's r²SCAN+rVV10 elastic constants. For those a learned potential proposed how the ions follow a strain.", "known_error": "For 17 films, the value at 300 K was a median 0.75 of the measured one, and 0.55 to 1.5 for eight in ten. It told them apart no better than one constant does.", "longitudinal_and_transverse_speeds_km_per_s": [8.02, 4.62], "at_300_k_w_per_m_k": 1.1, "at_high_temperature_w_per_m_k": 1.3}, "thermodynamics": {"method": "Our harmonic sums over the same r²SCAN+rVV10 modes of our DFT code, at constant volume.", "known_error": "They weren't checked against measurements. They leave out anharmonicity, expansion, the glass transition and the configurational entropy.", "heat_capacity_j_per_g_k": {"100 K": 0.293, "150 K": 0.457, "200 K": 0.579, "250 K": 0.663, "300 K": 0.719, "400 K": 0.784, "500 K": 0.819, "600 K": 0.839}, "vibrational_entropy_at_300_k_j_per_k_and_mole_of_atoms": 20.6, "zero_point_energy_mev_per_atom": 58.9}, "vibrations": {"method": "Our sums over the same harmonic r²SCAN+rVV10 modes and Allen–Feldman diffusivities of our DFT code, with the cells pooled. A participation ratio is 1 where all atoms share a mode's energy equally.", "known_error": "They weren't checked against measurements. In four cells of various glasses, VASP's wavenumbers agreed within about 5 cm⁻¹ (root mean square). So small a cell describes the lowest band poorly, and overstates a localised mode's participation ratio.", "columns": ["per cent of the modes", "their mean diffusivity in mm²/s", "per cent of the conductivity at 300 K", "their mean participation ratio at Γ", "per cent of the infrared intensity at Γ, by the Born charges of cell 6"], "by_wavenumber_per_cm": {"0 to 50": [0.4, 4.673, 4.3, 0.05, 0.0], "50 to 100": [3.8, 1.45, 12.3, 0.5, 8.1], "100 to 150": [14.5, 0.679, 21.8, 0.6, 7.2], "150 to 200": [16.0, 0.587, 20.2, 0.6, 9.4], "200 to 250": [3.1, 1.952, 12.7, 0.52, 2.7], "250 to 300": [6.3, 0.834, 10.4, 0.54, 13.5], "300 to 350": [7.8, 0.48, 7.0, 0.49, 12.3], "350 to 400": [9.2, 0.314, 5.1, 0.49, 8.7], "400 to 450": [12.9, 0.173, 3.6, 0.43, 14.6], "450 to 500": [16.7, 0.088, 2.2, 0.36, 14.3], "500 to 550": [8.9, 0.036, 0.4, 0.16, 8.5], "550 to 600": [0.4, 0.006, 0.0, 0.04, 0.6]}}, "run_times": ["r²SCAN+rVV10 relaxation, perturbation theory and Allen–Feldman sums in our DFT code, 5 runs (100 atoms): 1,537 to 1,651 s each on 16 vCPUs (AMD EPYC).", "r²SCAN+rVV10 relaxation, perturbation theory with a field and Allen–Feldman sums in our DFT code (100 atoms): 1,447 s on 16 vCPUs (AMD EPYC)."]}